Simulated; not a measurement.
{"formula": "GeSiSe3", "space_group": "C2/m", "property": "point defect", "of": {"defect": "Al on Si's site"}, "method": {"name": "HSE06 supercell at one k-point, with the atoms held where r²SCAN+rVV10 left them after a search in PBEsol, and corrected for its size", "program": "VASP 6.6.1, with our DFT code for the band gap and the permittivities, and pydefect 0.10.1 for the correction", "known_error": "Only two deep acceptors' levels were checked, which were 0.06 and 0.13 eV deeper than measured; it binds localised holes less deeply than our study in r²SCAN, by up to 2 eV in the widest gaps."}, "notes": ["Charges from +1 to −1 were calculated, in a supercell of 50 atoms whose images lie 10.9 Å apart. There, at one mean-value k-point, away from Γ, VASP relaxed nine defect structures with PBEsol, and then, with r²SCAN+rVV10, the best at each charge that the defect held. A relaxation stops, often at its first step in the second functional, once it is predicted to gain under 4 meV more in the first or 8 meV in the second, and that gain is counted. One that runs out of steps may have up to 50 meV left. The size correction (after Kumagai and Oba) uses a static permittivity of 7.3 to 11.8 by axis.", "Only the nearest neighbours are listed, so longer bonds may be left out.", "A shallow level's depth isn't the hybrid's own, since the model takes its mass and permittivity from the study in r²SCAN."], "caution": "The crystal's structure or ground state is in some doubt; see the notes after the results.", "values": {"host_band_gap_eV": 1.54, "stable_charges": [0, -1], "further_charges_may_be_stable": true, "transition_levels": [{"charges": "0/-1", "above_valence_band_eV": 0.11, "below_conduction_band_eV": 1.43, "kind": "shallow acceptor"}]}, "structure": {"cell": {"a": 11.943, "b": 3.627, "c": 11.646, "beta": 91.08}, "sites": [["Ge", "4i", 0.101, 0, 0.1245], ["Si", "4i", 0.3911, 0, 0.296], ["Se", "4i", 0.1478, 0, 0.5868], ["Se", "4i", 0.312, 0, 0.1205], ["Se", "4i", 0.4155, 0, 0.7193]], "relaxed_in": "r²SCAN+rVV10", "starting_structure": "a calculated one from the Alexandria database"}, "ground_state": {"method": "r²SCAN+rVV10", "program": "our DFT code", "energy_above_hull_meV_per_atom": 63, "magnetic_order": "none"}, "notes_on_the_results": {"notes": ["VASP then ran HSE06 on two of the defect's structures and on the perfect cell, with the atoms held. Those are the states that were stable in r²SCAN or might become so, and the hybrid hasn't tested any other charge. The valence-band top is the perfect cell's highest level, moved by r²SCAN's step from its k-point to the true top, and the gap of 1.5 eV is HSE06's by our DFT code.", "As the Fermi level rises through the gap, the defect's charge goes from 0 to −1. (0/−1) is shallow: no deeper state of its hole was found, and a hydrogen-like model with a calculated band mass of 0.82 free-electron masses binds it by roughly 0.11 eV. No positive state was found to be stable in the gap (but no starting structure put a second hole into the first one's distortion).", "Counting from the valence-band top, the study from r²SCAN+rVV10's energies, in the same gap, has (0/−1) at 0.14 eV. That study's energy at a charge of 0 isn't plain r²SCAN's, whose self-interaction tends to spread a carrier. The trapped hole's energy is taken from its orbital, as calculated in the same structure without that carrier.", "At a charge of −1, it has 4 Se at 2.36 to 2.42 Å, where Si had 4 Se at 2.24 to 2.32 Å.", "The remaining notes are on the crystal's structure and ground state.", "At its size, the gap in r²SCAN+rVV10 is typically 20 to 40% too narrow, by our tests, and can be under half the real one."]}, "run_times": {"this_property": ["Our DFT code, r²SCAN single point, 2 runs (10 atoms): 9 s (48 k-points) and 18 s (160 k-points) on 4 vCPUs (Intel Xeon 6975P-C).", "Our DFT code, r²SCAN single point with band energies, 3 runs (10 atoms, 48 k-points): from 9 s (bands at 10 k-points) to 17 s (bands at 31 k-points) on 4 vCPUs (Intel Xeon), summing to 42 s.", "Our DFT code, HSE06 single point with band energies (10 atoms, 96 k-points, bands at 2 k-points): 35 min on 16 vCPUs (AMD EPYC).", "Our DFT code, r²SCAN single point with band energies (10 atoms, 96 k-points, bands at 4 k-points): 15 s on 4 vCPUs (AMD EPYC).", "Our DFT code, r²SCAN DFPT Γ-point phonons, permittivity and Born charges with their ground state (10 atoms, 96 k-points, 324-point k-mesh for the density and further k-points of its own for the field's response): 1.9 min on 16 vCPUs (AMD EPYC).", "pydefect, finite-size charge corrections, 16 runs: 2 to 3 s each on 4 vCPUs, summing to 35 s.", "Its runs, timed or not, include those on the perfect crystal, and the semilocal search for the defect's structures."]}}